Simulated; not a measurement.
{"property": "XPS core-level shifts at a defect", "host": "diamond", "formula": "C", "space_group": "Fd-3m", "defect": "In on a site of C", "symbol": "In_C(-1)", "charge": -1, "series": ["Core-level shifts of the host's atoms around a guest on a site of C in diamond"], "method": "Every value is calculated by DFT, and not measured, in the plane-wave PAW program VASP 6.6.1. The cell has 216 sites, on a lattice from r²SCAN in our DFT code, with one mean-value k-point, a cutoff of 410 eV and the PAW files C and In_d. The start is the lowest state of this charge in an earlier search of many sites, shapes and spins, in r²SCAN and HSE06. Its relaxation is in the meta-GGA r²SCAN, as a closed shell. That state's bonds, charges and core levels are used to choose at most three atoms, within 5.5 Å of the defect. On that structure, r²SCAN, the screened hybrid HSE06 and the GGA PBEsol give each one's binding energy as the difference of two total energies (ΔSCF), without and with a whole core hole. Its electron leaves the cell, the valence electrons relax, and the atoms and the other core electrons are held. The hole has no spin, and there is no spin–orbit coupling. Such an energy holds a constant of the PAW file, so only its shift is given, from a reference in the same supercell. Our own code aligns each cell with the perfect one by its far atoms' core levels, and takes out the potential of a charged defect's images, as Kumagai and Oba's point charges (Phys. Rev. B 89, 195205) in the crystal's calculated static permittivity. The warm-ups start from neutral atoms' density, which in a charged cell draws a harmless warning from VASP's mixer (BRMIX).", "definitions": "A positive shift is to a higher binding energy. It's that between two peaks of one sample, with one Fermi level, in the limit of few defects. A defect that moves the Fermi level also moves all the peaks together, which isn't counted. A charged defect's own potential is counted, with no screening by free carriers or by a nearby defect of the other sign. The initial-state part is from the Kohn–Sham core level in the ground state, and the screening part is the rest, which is negative where the electrons screen the hole better than at the reference. The final state is the one that an SCF with a closed shell reached, and there are no satellites, widths or intensities. Few atoms lie beside a dilute defect, so a shift doesn't show that its peak could be seen. A small v is a vacancy.", "lab_check": "This method missed its lab check, whose mark was a mean miss of 25%. On 36 shifts of a host's atom with one or two known bonds changed, r²SCAN's mean miss was 0.63 eV, or 56% of the measured shifts' mean size (59% in HSE06 and 52% in PBEsol). Of the 34 that were measured at 0.3 eV or more, it gave 33 the right sign and 1 almost no shift, but it gave the smaller shift of Si–H in silicon the wrong sign. All are lines of O, C, Si, Ge or As, so no metal's line was checked, and none was measured at a lone defect in a bulk crystal. They are of the same bond at a surface, at an interface or in a film, where its strain, screening and charge differ. Our shift was too large in 13 of the 14 where our defect was charged (mostly O–H), and too small in 15 of the 22 where it was neutral. On 6 shifts between two forms of a guest, mostly in heavily doped or implanted samples, r²SCAN's mean miss was 2.55 eV (89%), with every sign right. Most of that miss is from two shifts in SiO₂ between forms of opposite charge, which it made about 2.5 times too large.", "known_error": "In our tests in r²SCAN, a cell about twice as large moved 35 shifts at 16 charged defects by a mean 0.02 eV (1.5% of their mean size) and at most 0.08, and 12 shifts at 6 neutral ones by a mean 0.04 eV (6%) and at most 0.15, at a deep defect in silicon. A cutoff of 600 eV with harder PAW files for the light elements moved 20 shifts by a mean 0.01 eV (0.7%). Like atoms' core levels in the perfect cells differ by up to 0.04 eV, and mostly by under 0.01, so a shift of under 0.1 eV means little. Searching 47 defects again, with three times the random moves, found a state that was over 0.1 eV lower at 5 of their 154 stable charges (3%), all in oxides.", "notes": ["A list of an atom's neighbours stops at twelve or fourteen, and may skip mere contacts, so more atoms can lie within its range of lengths.", "In's own line isn't given, as this defect is the reference for In's other forms in this crystal.", "With one k-point, atoms that should be alike beside a deep defect in silicon can differ in their places and shifts, and the most shifted of them is the one given. This host has shown the same error."], "lines": [{"line": "C 1s", "atom": "C5", "which": "the C whose bonds the defect changes most, or one of several such, which is on or near a site of its own, 1.9 Å from the nearest part of the defect", "neighbours_in_r²SCAN": "3 C at 1.49 Å and 1 In at 1.90 Å", "against": "the line of C in the perfect crystal", "shift_eV": {"r²SCAN": -3.03, "HSE06": -3.11, "PBEsol": -2.9}, "agreement_between_methods": "The three methods agree on the sign. They span 0.21 eV, or 7% of their mean size.", "parts_in_r²SCAN_eV": {"initial_state": -2.93, "screening": -0.1}, "alignment_and_images_included_in_r²SCAN_eV": -0.44, "reference_sites_in_r²SCAN": [{"neighbours": "4 C at 1.54 Å"}]}], "structure_in_r²SCAN": {"shape": "One In lies on a 4-fold site of C, with 12 C at 1.90 to 2.59 Å.", "largest_force_eV_per_Å": 0.01, "nearest_and_most_shifted_atoms": {"columns": "atom, x, y and z (Å from the defect's middle), and initial-state shift (eV; C 1s) from its own site in the perfect crystal, or for one of the defect's own atoms from its reference", "rows": ["In1 0.000 0.000 0.000 –", "C2 -1.095 1.095 -1.094 -2.93", "C3 1.095 -1.095 -1.094 -2.89", "C4 1.094 1.095 1.095 -2.93", "C5 -1.095 -1.094 1.095 -2.93", "C6 1.833 -0.032 -1.833 -0.77", "C7 0.032 -1.833 -1.833 -0.77", "C8 1.833 -1.833 -0.032 -0.77", "C9 -1.834 0.033 -1.833 -0.78", "C10 -1.834 1.834 -0.032 -0.78", "C11 -0.033 1.835 -1.833 -0.78", "C12 -1.834 -1.833 0.034 -0.78", "C13 -1.834 -0.032 1.834 -0.78", "C14 1.834 1.835 0.034 -0.78", "C15 0.032 1.834 1.834 -0.78", "C16 -0.033 -1.833 1.835 -0.78", "C17 -2.715 2.715 -0.888 -0.78", "C18 0.888 2.715 2.715 -0.78", "C19 -2.715 -0.888 2.715 -0.78"]}, "primitive_cell_Å": ["0.0000 1.7799 -1.7799", "-1.7799 -1.7799 0.0000", "0.0000 1.7799 1.7799"], "supercell_matrix": [[-3, 0, 3], [-3, 0, -3], [-3, -6, -3]], "nearest_image_Å": 10.7}, "run_times": ["r²SCAN relaxation in VASP, with core levels and a triplet's single point (216 atoms): 322 s on 16 vCPUs (AMD EPYC).", "r²SCAN relaxation of the perfect cell in VASP, with core levels and Bader charges (216 atoms): 156 s on 16 vCPUs (AMD EPYC).", "r²SCAN single point in VASP, and its Bader charges in critic2 (216 atoms): 141 s on 16 vCPUs (AMD EPYC).", "r²SCAN single points without a core hole and with each, in VASP, from a semilocal warm-up, 2 runs (216 atoms): 201 to 231 s each on 16 vCPUs (AMD EPYC).", "HSE06 single point without a core hole, in VASP, from a semilocal warm-up, 2 runs (216 atoms): 385 to 514 s each on 16 vCPUs (AMD EPYC).", "HSE06 single point with a core hole, in VASP, from a semilocal warm-up, 2 runs (216 atoms): 242 to 319 s each on 16 vCPUs (AMD EPYC, Intel Xeon).", "PBEsol single points without a core hole and with each, in VASP, from a semilocal warm-up, 2 runs (216 atoms): 141 to 156 s each on 16 vCPUs (AMD EPYC).", "PBEsol single point without a core hole, in VASP, from a semilocal warm-up (216 atoms): 80 s on 16 vCPUs (AMD EPYC)."]}